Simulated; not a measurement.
{"material": "amorphous SiO₂/largely crystalline HfO₂ with an oxide layer of 75% Sr and 25% Ba", "family": "dipole layers between amorphous silica and largely crystalline hafnia", "design": {"dopant": "Ba", "codopant": "Sr", "share": 75}, "added_cations_1e14_per_cm2": {"Ba": 1.81, "Sr": 5.44}, "method": "Learned potentials made this structure. NEP89 quenched the two films, and PET-MAD relaxed them, and then, with every mass set to 25 u, melted the middle of the stack at 5000 K, held it at 3200 K for 4.5 ps, cooled it to 1400 K in 9 ps and then to 100 K, and relaxed it. r²SCAN in our DFT code at 500 eV (PAW, Γ point, dipole correction) then relaxed it for up to 12 steps, towards 0.12 eV/Å. Atoms tagged 0 stayed where the potentials put them, and those tagged 2 moved as one body. The undoped stacks' and crystalline oxides' values were calculated beforehand in our DFT code, with the same PAW files. A threshold shift is the vacuum step of a blank, which is the same stack with a layer of HfO₂, less this stack's.", "check_against_measurements": {"summary": "This method missed its check against measured shifts twice. At first, against the stack with no layer, only three of La, Al, Y, Mg and Sc had the right sign, where four were asked. The blank was brought in after that, and Ti, Ta, Sr and three lanthanides were tried, the last with Y standing in for them in the melt. Differences between layers were then 0.32 V off (root mean square), where 0.25 was allowed and predicting no change gives 0.44. Against the blank, ten of the 11 shifts were too negative, and two of the three measured as positive weren't reproduced. The most negative shift was about twice the largest reported for it, and for the four new elements with negative measured shifts, differences were no better than predicting none. So the check supports a large change's direction, and not its size. Most measured doses are unknown, and two values are inferred from abstracts. The other elements, and the gap, thickness and energy, are unchecked.", "properties": {"threshold shift": {"bar": "missed, with differences between layers 0.32 V off, where 0.25 was allowed and predicting no change gives 0.44, and two of three measured positive shifts not reproduced", "least_change_taken_as_resolved": "0.75 V"}}}, "limits": "There is no silicon channel, gate metal or fixed charge, and the layer was put at the interface by hand. The potentials have no explicit long-range electrostatics. PET-MAD's energies favour large dipoles more than r²SCAN's do, so it probably exaggerates differences between layers. The slab's free faces can set its gap. The melt's height is fixed by an assumed volume for each oxide, which the added thickness mostly repeats.", "zero_of_the_shifts": "The blank only adds HfO₂ to HfO₂, which should shift nothing, yet its vacuum step lies 0.26 ± 0.05 V from that of the stack with no layer, for an unknown cause. So the zero of these shifts is unsure by about that much, and those from the blank were mostly more negative than the measured ones.", "cells": 127, "threshold_shift_V": {"mean": -1.08, "standard_error": 0.088}, "added_thickness_angstrom": {"mean": 2.668, "standard_error": 0.023}, "slab_gap_r2SCAN_plus_HSE06_opening_eV": {"mean": 4.623, "standard_error": 0.049}, "energy_per_cation_from_crystalline_oxide_eV": {"mean": -1.168, "standard_error": 0.029}, "single_cells_shifts_V": [-1.84, -0.98, -0.57, -2.99, -1.48, -0.2, -0.37, -2.17, -0.51, -1.83, -2.24, -2.45, -1.0, -1.27, -1.54, -0.12, -1.52, -1.38, 0.13, -1.72, -1.55, -0.7, -2.25, -0.92, -0.13, -1.42, -2.12, 0.05, -2.21, -0.17, -1.51, -2.85, -0.13, -1.13, -0.04, -0.64, -0.07, -1.65, -1.71, -2.0, 0.01, -1.6, -1.65, -1.49, -1.92, 0.34, 0.63, 0.41, -1.53, -1.09, -1.28, -0.34, -0.4, -0.19, -1.57, -0.69, -1.34, -1.22, -2.88, -2.81, -1.38, -0.37, -0.25, -2.72, 0.87, -1.0, -0.73, -2.75, -1.8, -0.1, -0.87, -0.88, -1.5, -1.28, -0.21, -2.79, -0.67, -1.41, -2.03, -1.54, -0.53, -1.38, -0.41, -1.72, -1.37, -0.18, 0.08, -0.23, -0.78, -0.96, -0.95, 0.17, 1.84, -0.98, -1.21, -1.45, 0.58, -2.14, -1.87, -2.03, -1.54, -0.37, -1.04, 0.27, -1.33, -1.5, -0.49, -1.56, -0.35, -0.33, -2.76, 0.1, -2.15, 0.33, -1.47, 0.19, -0.9, -0.59, -2.9, -2.16, -0.83, 2.38, -2.81, -1.12, -2.83, -0.17, -2.48], "report": "Means over 127 cells, each ± its standard error. Learned potentials melted, quenched and relaxed them, and r²SCAN relaxed their middles further.\nLeft out: 1 because an atom of the melt reached an outer face.\nThreshold shift from the blank: −1.08 ± 0.09 V. Single cells scatter by 1.00 V, with quartiles of −1.68, −1.13 and −0.34 V.\nThat is a dipole of −0.40 ± 0.03 D for each added cation, counted positive where the hafnia's side is positive.\nFrom the stack with no layer, the shift would be −0.82 ± 0.09 V. The check against measurements didn't settle which zero is better.\nFormal ionic charges on the same atoms, with no electronic screening, would give −0.85 ± 0.34 V from the blank.\nIn 4 of the cells, HSE06 at fixed atoms moves the shift by −0.03 ± 0.03 V. That isn't included.\nNo measured shift was compared for Ba.\nMeasured with Sr alone, in other stacks: the most negative of five caps of unknown dose (Kirsch et al., Applied Physics Letters, 2008), whose shifts were 0.25 to 0.6 V in size (Sivasubramani et al., VLSI Symposium 2007).\nBa: effective coordination number 5.4, with Ba–O bonds of 2.70 Å. Of its oxygens, 61% also bind Si and 48% Hf. Its depths have a standard deviation of 1.9 Å.\nSr: effective coordination number 5.2, with Sr–O bonds of 2.52 Å. Of its oxygens, 53% also bind Si and 55% Hf. Its depths have a standard deviation of 2.3 Å.\nAgainst the stack with no layer, Si–O–Si bridges change by −1.7 ± 0.2 a cell, and oxygens on just one Si by +3.5 ± 0.4. Against the blank, whose HfO₂ itself opens about two bridges, they change by +0.4 ± 0.2 and −0.5 ± 0.4.\nThickness added to the stack with no layer: +2.67 ± 0.02 Å. The melt was held 2.71 Å taller, by an assumed 37.3 Å³ for each added cation with its oxygen, so this thickness mostly repeats an input.\nGap of the whole slab: 4.62 ± 0.05 eV, against 5.09 in the blank. It is r²SCAN's mean of 3.64 eV, plus the 0.98 eV that HSE06 adds in 4 of the cells.\nIn r²SCAN the highest filled state lies 94% on O, with 27% in the two unmelted outer layers. In r²SCAN the lowest empty state lies 56% on O, 22% on Hf, 12% on Si, 7% on Sr, with 49% in the two unmelted outer layers. A state's shares are as our DFT code divides it among the atoms, and another division would give other shares.\nEnergy to take in a cation from BaO (space group 225, relaxed in r²SCAN in VASP) and SrO (space group 225, relaxed in r²SCAN in VASP): −1.17 ± 0.03 eV. It includes what the fast quench leaves in the glass.\nr²SCAN's root mean square force on the melted atoms was 0.27 eV/Å before it relaxed them. The largest force left in a cell has a median of 0.11 eV/Å, and is at most 0.69.", "run_times": ["melt and quench of 2 cells with the learned potential PET-MAD, 64 runs (160 atoms): 2,636 to 7,212 s each on 4 vCPUs (AMD EPYC, Intel Xeon).", "r²SCAN relaxation in our DFT code, 127 runs (160 atoms): 93 to 1,221 s each on 16 vCPUs (AMD EPYC, Intel Xeon).", "HSE06 single point in our DFT code, 4 runs (160 atoms): 686 to 1,504 s each on 16 vCPUs (AMD EPYC, Intel Xeon)."]}